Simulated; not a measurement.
{"formula": "Ca2Rh12Si7", "space_group": "P-6", "property": "electric field gradients and quadrupole couplings", "method": {"name": "r²SCAN", "program": "dft", "known_error": "In our tests on 74 crystals, 83 quadrupole couplings of various elements lay typically 10% from the measured ones, and within 25% four times in five, though small ones can be far off."}, "notes": ["The gradients are for atoms at rest. Vzz is the tensor's principal value of largest size. A coupling is the size of eQVzz/h, for the isotope's tabulated quadrupole moment Q (Stone, IAEA, INDC(NDS)-0833, 2021). A site's number counts its element's sites in the structure's order."], "caution": "The crystal's structure or ground state is in some doubt; see the notes after the results.", "values": {"sites": {"Ca1": {"Vzz_1e21_V_per_m2": 0.3, "asymmetry": 0.0, "Vzz_axis": "along c", "isotope": "43Ca", "quadrupole_coupling_size_MHz": 0.296, "highest_NQR_line_MHz": 0.063}, "Ca2": {"Vzz_1e21_V_per_m2": -1.06, "asymmetry": 0.0, "Vzz_axis": "along c", "isotope": "43Ca", "quadrupole_coupling_size_MHz": 1.04, "highest_NQR_line_MHz": 0.223}, "Rh1": {"Vzz_1e21_V_per_m2": -7.04, "asymmetry": 0.12}, "Rh2": {"Vzz_1e21_V_per_m2": 3.92, "asymmetry": 0.11}, "Rh3": {"Vzz_1e21_V_per_m2": -5.19, "asymmetry": 0.61}, "Rh4": {"Vzz_1e21_V_per_m2": 4.97, "asymmetry": 0.62}, "Si1": {"Vzz_1e21_V_per_m2": 2.73, "asymmetry": 0.0}, "Si2": {"Vzz_1e21_V_per_m2": 2.2, "asymmetry": 0.27}, "Si3": {"Vzz_1e21_V_per_m2": -1.52, "asymmetry": 0.75}}}, "structure": {"cell": {"a": 9.604, "c": 3.86}, "sites": [["Ca", "1a", 0, 0, 0], ["Ca", "1d", "1/3", "2/3", 0.5], ["Rh", "3j", 0.1051, 0.3977, 0], ["Rh", "3j", 0.3908, 0.2115, 0], ["Rh", "3k", 0.0526, 0.7726, 0.5], ["Rh", "3k", 0.5426, 0.1101, 0.5], ["Si", "1e", "2/3", "1/3", 0], ["Si", "3j", 0.0691, 0.6243, 0], ["Si", "3k", 0.2697, 0.043, 0.5]], "relaxed_in": "r²SCAN", "starting_structure": "a guess, made by putting other elements into another crystal's structure, and relaxing or resizing it with learned potentials"}, "ground_state": {"method": "r²SCAN", "program": "dft", "energy_above_hull_meV_per_atom": 0, "magnetic_order": "none"}, "notes_on_the_results": {"notes": ["At Rh1, Rh2, Rh3, Rh4, Si1, Si2 and Si3, a coarser mesh of k-points may change the gradient by up to a quarter, or by 0.04 × 10²¹ V/m² where it is small.", "The remaining notes are on the crystal's structure and ground state.", "Learned potentials relaxed some other structures of this formula and put them higher, and DFT didn't calculate them, so one may still be lower."]}, "run_times": {"this_property": ["r²SCAN single point with electric field gradients, 2 runs (21 atoms): 21 s (325 k-points) and 33 s (833 k-points) on 16 vCPUs (AMD EPYC)."]}}